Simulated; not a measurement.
{"formula": "NpZn3P3", "space_group": "P6_3/mmc", "property": "Bader charges", "method": {"name": "r²SCAN, with Bader's analysis of the density", "program": "our DFT code", "known_error": "In our tests on over 100 crystals, our DFT code's and VASP's mean charges of an element differed by 0.01 e in the median, and by about 0.3 e at most, in perchlorates, where our DFT code's match a calculation with all the electrons."}, "notes": ["Sites are numbered by element in the order of the structure's list, and are given only where an element's atoms differ by 0.05 e or more.", "A Bader charge is not an oxidation state: in a salt it's usually smaller, and in an alloy it also counts how the atoms share the space.", "Our own script averages the atoms' charges, and gives any maximum of the density on a bond between two like atoms of a non-metal or metalloid to those atoms.", "Electrons between the atoms, as in an electride, count as an atom's unless the density has a maximum there.", "The values leave out spin–orbit coupling.", "The remaining notes are on the crystal's structure and ground state.", "A partly filled 5f shell has several states in r²SCAN, and a calculation can end in one that is up to 0.1 eV per atom above the lowest, with another gap and another ranking of the magnetic orders. In our tests, r²SCAN's volumes for metals with moments on uranium, plutonium or americium ran from 6% too small to 15% too large.", "The ground state's moments on neptunium are the spins alone, without the orbital moments that spin–orbit coupling brings. The real moments on neptunium, and their order, may be quite different, and in many such metals they vanish.", "DFT can miss strong correlation in the 5f bands of neptunium, so the real states at the Fermi level may be quite different.", "r²SCAN can give a metal moments that are too large, or that the real one lacks, and can choose the wrong order."], "caution": "The crystal's structure or ground state is in some doubt; see the notes after the results.", "values": {"mean_charges_e": {"Np": 1.59, "Zn": 0.65, "P": -1.18}, "charges_of_unlike_sites_e": {"P1": -0.98, "P2": -1.28}, "mean_basin_volumes_Å3": {"Np": 20.6, "Zn": 14.4, "P": 24.4}}, "structure": {"cell": {"a": 4, "c": 19.756}, "sites": [["Np", "2a", 0, 0, 0], ["Zn", "2c", "1/3", "2/3", 0.25], ["Zn", "4f", "1/3", "2/3", 0.6288], ["P", "2d", "1/3", "2/3", 0.75], ["P", "4f", "1/3", "2/3", 0.0859]], "relaxed_in": "r²SCAN", "starting_structure": "a guess, made by putting other elements into another crystal's structure, and relaxing or resizing it with learned potentials"}, "ground_state": {"method": "r²SCAN", "program": "our DFT code", "energy_above_hull_meV_per_atom": 0, "magnetic_order": "ferromagnetic", "kind_of_order_is_decided_in_this_method": false}, "notes_on_the_results": {"notes": ["The remaining notes are on the crystal's structure and ground state.", "The magnetic order is undecided, since the lowest states are too close to rank with confidence."]}, "run_times": {"this_property": ["Our DFT code, r²SCAN single point with Bader charges (14 atoms, 588 k-points, spin-polarised): 66 s on 16 vCPUs (Intel Xeon)."]}}